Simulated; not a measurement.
{"material": "I4₁md TaAs(101) on P4/mmm CuAu(110)", "family": "joints between two conductors", "design": {"substrate": "CuAu", "film": "TaAs", "fit": 1}, "method": "One abrupt interface between two stoichiometric slabs in vacuum, at 0 K, with the film strained to the substrate. Indices are on the axes of each space group's standard setting. Each crystal was relaxed beforehand in r²SCAN+rVV10 in VASP. The learned potential PET-MAD ranked its faces and endings, and with D3 chose the arrangement, and but for magnetic metals and some other magnets set the film's thinning and inner displacements and each slab's far face, which DFT holds as they are. r²SCAN+rVV10 in our DFT code (PAW, 480 eV, dipole correction) relaxed up to 6 Å on each side of the interface, and the same atoms of each slab alone, for up to three pairs of endings. The values are those of the pair with the highest work of separation less the cost of its two cuts, which is the potential's less what the bare slabs gain in DFT.", "check_against_measurements": {"summary": "The works were compared with published values for 30 pairs. The 6 pairs of solid elements, whose values rest on estimated surface energies, were 0.27 J/m² off (root mean square), but the 24 of a metal on a carbide, nitride or boride, mostly measured as liquid drops and then raised by 28% (the median by which the solid metals' calculated surface energies exceed their liquids' measured surface tensions), were 1.3 J/m² too high on average, and their differences hardly beat predicting none (1.15 against 1.26 J/m²). The work functions of 41 faces, nearly all of elements, were 0.31 eV off, and 0.11 eV too low on average. Works between other compounds, and the distance, are unchecked. About a fifth of the library was added after this comparison: most of its magnets, ordered alloys and semimetals, every crystal of over 24 atoms, and those with Pr, Nd or a noble gas.", "properties": {"work of separation": {"bar": "missed, with an error in a change of 1.18 J/m², against a bar of 0.45 and 1.44 for predicting no change", "least_change_taken_as_resolved": "1.45 J/m²"}, "contact potential": {"bar": "missed, with an error in a change of 0.41 eV, against a bar of 0.30 and 0.82 for predicting no change", "least_change_taken_as_resolved": "0.45 eV"}}}, "warnings": ["Nothing tests how far the two crystals would react in time, or whether this interface could be grown. Other faces, endings or oxygen contents can give very different values."], "caution": "Some of these results are doubtful; see the notes after them.", "substrate": {"formula": "CuAu", "space_group": "P4/mmm", "face": "(110)", "cells_in_the_ending": 1, "outer_planes_before_relaxing": "CuAu, CuAu at 2.0 Å", "on_the_relaxed_bare_face": "each element's outermost atom lies at a depth of 0.0 Å for Au and 0.1 Å for Cu", "bare_work_function_eV": 4.95}, "film": {"formula": "TaAs", "space_group": "I4_1md", "face": "(101)", "cells_in_the_ending": 1, "outer_planes_before_relaxing": "As, Ta at 0.6 Å, Ta at 1.4 Å, As at 2.5 Å", "on_the_relaxed_bare_face": "each element's outermost atom lies at a depth of 0.0 Å for As and 0.8 Å for Ta", "note": "The lattice lengths are the unstrained crystal's, and the bare levels the strained film's.", "bare_work_function_eV": 4.69}, "fit": "2 cells of TaAs(101) on 3 of CuAu(110), with [010] along [001], in 42.1 Å² and 68 atoms; the film is strained by +1.1% and −0.3% in the plane and +0.0% along its normal", "values": {"work_of_separation_J_per_m2": 2.82, "shortest_distance_across_A": 2.39, "contact_potential_eV": -0.26}, "standard_errors": {}, "definitions": {"work_of_separation_J_per_m2": "The energy to part the interface into two relaxed slabs, with the film still strained.", "shortest_distance_across_A": "The shortest distance between an atom of the substrate and one of the film.", "contact_potential_eV": "The film's work function less the substrate's, on the bare faces that join."}, "search": ["the learned potential PET-MAD, with D3's dispersion, relaxed 32 placings of 2 pairs of endings, and has a work of separation of 3.03 J/m² for this one", "CuAu ends, before relaxing and in one cell of its face, in CuAu, CuAu at 2.0 Å", "TaAs ends, before relaxing and in one cell of its face, in As, Ta at 0.6 Å, Ta at 1.4 Å, As at 2.5 Å", "CuAu's (110) is (100) on the fcc-like axes that are often used for it"], "other_endings": ["in the same DFT with TaAs ending in As, As at 0.8 Å, Ta at 1.4 Å, Ta at 2.2 Å, which ranks 0.74 J/m² behind: contact potential +0.50 eV and work of separation 2.21 J/m², with a bare work function of 5.45 eV for TaAs and As–Cu nearest across (its joined cell's furthest atom, of Au, moved 0.26 Å)"], "bonding": "shortest distance across 2.39 Å (As–Cu, the film's atom first); contacts within 1.17 times their covalent radii and 0.7 Å of both atoms' shortest: As–Cu 9.5 per nm² at 2.39–2.77 Å, As–Au 9.5 per nm² at 2.58–2.95 Å, Ta–Cu 14.2 per nm² at 2.78–2.92 Å, Ta–Au 14.2 per nm² at 2.86–3.22 Å", "structure": {"cell_A": [[3.427, 0.0, 0.0], [0.0, 12.295, 0.0], [0.0, 0.0, 38.4]], "symbols": "Cu Au Cu Au Cu Au Cu Au Cu Au Cu Au Cu Au Cu Au Cu Au Cu Au Cu Au Cu Au Cu Au Cu Au Cu Au Cu Au Cu Au Cu Au As Ta Ta As As Ta Ta As As Ta Ta As As Ta Ta As As Ta Ta As As Ta Ta As As Ta Ta As As Ta Ta As", "substrate_atoms": 36, "positions_from_the_learned_potential_A": [[3.42, 2.04, 7.16], [1.71, 12.29, 7.08], [3.42, 12.29, 9.11], [1.71, 2.05, 9.16], [0.0, 2.05, 11.19], [1.71, 12.29, 11.19], [0.0, 0.01, 13.22], [1.72, 2.05, 13.25], [0.0, 2.07, 15.41], [1.72, 0.06, 15.25], [0.0, 12.27, 17.31], [1.71, 1.9, 17.55], [3.42, 6.14, 7.16], [1.71, 4.09, 7.08], [3.42, 4.1, 9.11], [1.71, 6.15, 9.16], [0.0, 6.14, 11.19], [1.71, 4.1, 11.19], [0.0, 4.09, 13.24], [1.72, 6.14, 13.23], [0.0, 6.11, 15.27], [1.72, 4.07, 15.28], [0.0, 4.11, 17.27], [1.72, 6.32, 17.3], [3.42, 10.24, 7.16], [1.71, 8.19, 7.08], [3.42, 8.19, 9.11], [1.71, 10.24, 9.16], [0.0, 10.24, 11.19], [1.71, 8.19, 11.19], [0.0, 8.19, 13.21], [1.71, 10.25, 13.19], [0.0, 10.26, 15.15], [1.71, 8.18, 15.24], [0.0, 8.15, 17.8], [1.72, 10.19, 17.09], [1.7, 3.35, 31.32], [0.0, 11.6, 30.02], [0.0, 2.91, 29.36], [1.72, 0.94, 28.86], [1.71, 4.24, 27.88], [0.0, 0.5, 26.86], [0.0, 3.8, 25.99], [1.71, 1.91, 25.49], [1.71, 5.24, 24.65], [0.0, 1.49, 23.57], [0.0, 4.76, 22.73], [1.72, 2.86, 22.16], [0.0, 0.08, 21.41], [0.0, 2.38, 20.19], [1.71, 12.07, 19.48], [1.72, 4.01, 19.11], [3.42, 9.49, 31.32], [1.72, 5.46, 30.02], [1.71, 9.06, 29.36], [0.0, 7.09, 28.86], [3.43, 10.38, 27.88], [1.72, 6.64, 26.86], [1.72, 9.95, 25.99], [0.0, 8.06, 25.49], [3.43, 11.38, 24.65], [1.71, 7.64, 23.58], [1.72, 10.92, 22.73], [0.0, 9.02, 22.18], [1.71, 6.22, 21.43], [1.72, 8.51, 20.21], [3.43, 5.91, 19.52], [0.0, 10.16, 19.16]], "relaxed_positions_A": [[3.42, 2.04, 7.16], [1.71, 12.29, 7.08], [3.42, 12.29, 9.11], [1.71, 2.05, 9.16], [0.0, 2.05, 11.19], [1.71, 12.29, 11.19], [0.0, 0.0, 13.24], [1.71, 2.03, 13.26], [0.0, 2.06, 15.44], [1.71, 0.04, 15.27], [0.0, 12.25, 17.31], [1.71, 1.87, 17.6], [3.42, 6.14, 7.16], [1.71, 4.09, 7.08], [3.42, 4.1, 9.11], [1.71, 6.15, 9.16], [0.0, 6.14, 11.19], [1.71, 4.1, 11.19], [0.0, 4.09, 13.22], [1.71, 6.13, 13.24], [0.0, 6.1, 15.28], [1.71, 4.05, 15.27], [0.0, 4.12, 17.23], [1.71, 6.33, 17.3], [3.42, 10.24, 7.16], [1.71, 8.19, 7.08], [3.42, 8.19, 9.11], [1.71, 10.24, 9.16], [0.0, 10.24, 11.19], [1.71, 8.19, 11.19], [0.0, 8.18, 13.2], [1.71, 10.25, 13.19], [0.0, 10.24, 15.14], [1.71, 8.17, 15.22], [0.0, 8.11, 17.96], [1.71, 10.14, 17.09], [1.7, 3.38, 31.35], [0.0, 11.64, 30.05], [0.0, 2.94, 29.39], [1.72, 0.97, 28.89], [1.71, 4.27, 27.9], [0.0, 0.53, 26.89], [0.0, 3.84, 26.02], [1.72, 1.94, 25.52], [1.71, 5.27, 24.68], [0.0, 1.51, 23.59], [0.0, 4.81, 22.75], [1.71, 2.92, 22.2], [0.0, 0.11, 21.41], [0.0, 2.42, 20.26], [1.71, 12.04, 19.51], [1.71, 3.98, 19.09], [3.42, 9.53, 31.35], [1.72, 5.49, 30.05], [1.72, 9.09, 29.39], [0.0, 7.12, 28.89], [3.43, 10.42, 27.9], [1.72, 6.67, 26.89], [1.72, 9.98, 26.02], [0.0, 8.09, 25.52], [3.43, 11.42, 24.68], [1.72, 7.66, 23.59], [1.71, 10.96, 22.75], [0.0, 9.07, 22.21], [1.71, 6.26, 21.42], [1.71, 8.58, 20.28], [3.43, 5.83, 19.55], [0.0, 10.18, 19.15]], "largest_force_eV_per_A": 0.047}, "notes_on_the_results": {"warnings": ["TaAs has few states at its Fermi level, which its faces, strain or doping can therefore move, and it's calculated without spin–orbit coupling.", "The calculated cell of CuAu differs in shape from its measured one by over 5%, so the fit and the strains may not be the real crystal's."]}, "run_times": ["structure search with the learned potential PET-MAD and D3 (68 atoms): 139 s on 16 vCPUs (AMD EPYC).", "r²SCAN+rVV10 relaxation of a slab in our DFT code, 5 runs (32 to 68 atoms): 67 to 315 s each on 16 vCPUs (Intel Xeon).", "r²SCAN+rVV10 single point of a slab in our DFT code, 2 runs (68 atoms): 248 to 284 s each on 60 vCPUs (AMD EPYC, Intel Xeon).", "r²SCAN+rVV10 single point of a slab in our DFT code, 3 runs (32 to 36 atoms): 127 to 307 s each on 16 vCPUs (Intel Xeon)."]}